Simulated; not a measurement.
{"formula": "Cu2HgSiTe3S", "space_group": "Cm", "property": "infrared spectrum", "method": {"name": "r²SCAN+rVV10, from the harmonic vibrations at Γ and the Born charges, with the response to a field in r²SCAN", "program": "dft", "known_error": "In our tests of r²SCAN on 200 measured infrared and Raman lines of 41 crystals, half of the frequencies were within 1.6% and nine in ten within 7%, soft ones worst, but no intensity was compared with a measurement."}, "notes": ["By symmetry, the optical modes are 12A′ + 9A″, seen in both Raman and infrared spectra.", "Only a few kinds of bond are examined in naming a mode's motion, so it may also stretch others.", "The lines are at their harmonic, transverse frequencies. Stability away from Γ wasn't calculated. Intensities are areas, averaged over directions and for a mole of the formula as it's written. A relative one has the largest as 100. Brackets give the direction of the field that is absorbed. Only the main shares of the kinetic energy are given.", "The values leave out spin–orbit coupling.", "The remaining notes are on the crystal's structure and ground state.", "r²SCAN+rVV10 puts Cu's and Ag's filled d levels too high, so such a compound's gap is typically 0.6 to 1.1 eV too narrow, and can close."], "caution": "Some of these results are doubtful; see the notes after them.", "structure": {"cell": {"a": 8.411, "b": 8.466, "c": 7.002, "beta": 125.91}, "sites": [["Cu", "4b", 0, 0.2233, 0], ["Hg", "2a", 0.5018, 0, 0.4775], ["Si", "2a", 0.0093, 0, 0.455], ["Te", "2a", 0.6353, 0, 0.1895], ["Te", "4b", 0.1296, 0.2261, 0.7465], ["S", "2a", 0.0992, 0, 0.2227]], "relaxed_in": "r²SCAN+rVV10", "starting_structure": "a calculated one from the Open Quantum Materials Database"}, "values": {"infrared_active_lines": 21, "strongest_line_cm-1": null}, "ground_state": {"method": "r²SCAN+rVV10", "program": "dft", "energy_above_hull_meV_per_atom": 45, "magnetic_order": "none"}, "notes_on_the_results": {"notes": ["In r²SCAN+rVV10 the gap is only 0.22 eV, under the 0.3 eV that we ask of an infrared spectrum. So the spectrum's numbers are only as calculated, and none but the number of lines counts as a value.", "The Born charges, as means over directions and each element's atoms, are 0.85 for Cu, 2.78 for Hg, 2.44 for Si, −1.48 for Te and −2.47 for S. A line's dipole needn't follow from the mean Born charges, since their principal values run from 2.11 to 3.25 for Hg, from −2.45 to −0.63 for Te and from −3.80 to −1.57 for S."]}, "run_times": {"this_property": ["r²SCAN+rVV10 finite-difference Γ-point phonons with their ground state (8 atoms, 200 k-points): 4.8 min on 16 vCPUs (AMD EPYC).", "r²SCAN DFPT permittivity and Born charges with their ground state (8 atoms, 200 k-points, further k-points of its own for the field's response): 2.5 min on 16 vCPUs (AMD EPYC).", "Together these used 2.0 vCPU-hours."]}}